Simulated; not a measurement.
{"material": "SrAg2Ge2", "structure_type": "space group I4/mmm", "space_group": "I4/mmm (139)", "method": "Plane-wave PAW DFT, on a perfect, fully ordered crystal. r²SCAN, PBEsol and RPBE each relaxed it at 0 K within its space group, and searched its primitive cell for a lower electronic or magnetic state. Each keeps its own lattice. The main method is r²SCAN, whose lattice and moments any further method takes, with no such search. Spin–orbit coupling is left out unless it's named. The linearised Boltzmann equation was solved with harmonic phonons and their couplings from density-functional perturbation theory. It leaves out thermal expansion, anharmonicity, defects, and scattering by other electrons or by spins. A mean resistivity is that of the mean conductivity. A mean free path is the Fermi surface's ρλ over the resistivity, unless it's weighted by the current.", "lab_check": "This method missed its lab check. At room temperature the main method differed from the measured phonon-limited resistivities of 10 compounds by a factor of 1.6 on average (7 too low). Studies of one compound can differ by 70%. It differed from 16 less certain values, most of which include defects' resistance, by a factor of 1.9 on average (15 too low).", "conventional_cell_by_method": {"r²SCAN": {"a_A": 4.4572, "c_A": 10.8174}, "PBEsol": {"a_A": 4.4181, "c_A": 10.6769}, "RPBE": {"a_A": 4.5715, "c_A": 11.0047}}, "primitive_cell_in_r²SCAN": {"vectors_A": [[-2.2286, 2.2286, 5.4087], [2.2286, -2.2286, 5.4087], [2.2286, 2.2286, -5.4087]], "fractional_sites": [["Sr", 0.0, 0.0, 0.0], ["Ag", 0.75, 0.25, 0.5], ["Ag", 0.25, 0.75, 0.5], ["Ge", 0.3867, 0.3867, 0.0], ["Ge", 0.6133, 0.6133, 0.0]]}, "by_method": {"r²SCAN": {"resistivity_uohm_cm": {"295 K": {"along a": 15.8, "along c": 9.15, "mean": 12.7}, "373 K": {"along a": 20.1, "along c": 11.6, "mean": 16.2}, "673 K": {"along a": 36.6, "along c": 21.0, "mean": 29.3}}, "at_295_K": {"mean_free_path_nm": {"along a": 11.9, "along c": 13.3}, "current_weighted_mean_free_path_nm": {"along a": 12.6, "along c": 13.6}}, "on_the_0_K_Fermi_surface": {"electron_phonon_coupling": 0.359, "transport_coupling": {"along a": 0.349, "along c": 0.326}, "log_mean_phonon_meV": 12.3, "squared_plasma_energy_eV2": {"along a": 23.4, "along c": 37.0}}}, "PBEsol": {"resistivity_uohm_cm": {"295 K": {"along a": 15.2, "along c": 8.08, "mean": 11.7}, "373 K": {"along a": 19.4, "along c": 10.3, "mean": 15.0}, "673 K": {"along a": 35.2, "along c": 18.8, "mean": 27.3}}, "at_295_K": {"mean_free_path_nm": {"along a": 11.9, "along c": 13.4}, "current_weighted_mean_free_path_nm": {"along a": 12.6, "along c": 13.6}}, "on_the_0_K_Fermi_surface": {"electron_phonon_coupling": 0.32, "transport_coupling": {"along a": 0.317, "along c": 0.295}, "log_mean_phonon_meV": 12.1, "squared_plasma_energy_eV2": {"along a": 24.0, "along c": 41.6}}}, "RPBE": {"resistivity_uohm_cm": {"295 K": {"along a": 20.3, "along c": 9.47, "mean": 14.7}, "373 K": {"along a": 25.9, "along c": 12.1, "mean": 18.7}, "673 K": {"along a": 46.8, "along c": 21.8, "mean": 33.8}}, "at_295_K": {"mean_free_path_nm": {"along a": 9.87, "along c": 11.7}, "current_weighted_mean_free_path_nm": {"along a": 10.6, "along c": 11.8}}, "on_the_0_K_Fermi_surface": {"electron_phonon_coupling": 0.368, "transport_coupling": {"along a": 0.358, "along c": 0.327}, "log_mean_phonon_meV": 11.0, "squared_plasma_energy_eV2": {"along a": 20.2, "along c": 39.4}}}, "r²SCAN with spin–orbit coupling": {"resistivity_uohm_cm": {"295 K": {"along a": 15.8, "along c": 9.21, "mean": 12.8}, "373 K": {"along a": 20.2, "along c": 11.7, "mean": 16.3}, "673 K": {"along a": 36.8, "along c": 21.2, "mean": 29.5}}, "at_295_K": {"mean_free_path_nm": {"along a": 11.9, "along c": 13.2}, "current_weighted_mean_free_path_nm": {"along a": 12.5, "along c": 13.5}}, "on_the_0_K_Fermi_surface": {"electron_phonon_coupling": 0.368, "transport_coupling": {"along a": 0.356, "along c": 0.333}, "log_mean_phonon_meV": 12.3, "squared_plasma_energy_eV2": {"along a": 23.4, "along c": 36.6}}}}, "mean_resistivity_at_295_K": {"range_across_methods_as_percent_of_their_mean": 23.0, "over_copper's_in_the_same_functional": {"r²SCAN": 7.67, "PBEsol": 7.23, "RPBE": 7.88, "r²SCAN with spin–orbit coupling": 7.7}}, "convergence_in_r²SCAN_at_295_K": {"meshes": {"electrons": [20, 20, 20], "phonons": [4, 4, 4], "scattering": [16, 16, 16]}, "compared_with": "only a scattering mesh of half the divisions", "largest_change_of_the_resistivity_along_an_axis_percent": -0.2}, "run_times": ["r²SCAN relaxation of the crystal, with a search for lower electronic states, in the DFT code (5 atoms): 176 s on 32 vCPUs (AMD EPYC).", "PBEsol relaxation of the crystal, with a search for lower electronic states, in the DFT code (5 atoms): 211 s on 32 vCPUs (Intel Xeon).", "RPBE relaxation of the crystal, with a search for lower electronic states, in the DFT code (5 atoms): 258 s on 32 vCPUs (AMD EPYC 9755).", "r²SCAN phonons and phonon-limited resistivity, in the DFT code (5 atoms): 150 s on one H100.", "PBEsol phonons and phonon-limited resistivity, in the DFT code (5 atoms): 81 s on one H100.", "RPBE phonons and phonon-limited resistivity, in the DFT code, 2 runs (5 atoms): 59 to 72 s each on one H100.", "r²SCAN with spin–orbit coupling phonons and phonon-limited resistivity, in the DFT code, 2 runs (5 atoms): 599 to 707 s each on one H100.", "r²SCAN phonons and phonon-limited resistivity, in the DFT code (5 atoms): 4,036 s on 32 vCPUs (AMD EPYC 9755).", "PBEsol phonons and phonon-limited resistivity, in the DFT code (5 atoms): 1,497 s on 32 vCPUs (AMD EPYC 9755)."]}